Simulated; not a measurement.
{"formula": "K3V2Cl9", "space_group": "P6_3/mmc", "property": "magnetic ground state among collinear orders", "method": {"name": "r²SCAN+U+rVV10 (U = 1 eV on V)", "program": "dft", "known_error": "On oxides and halides with a U in our tests, it told rightly whether a magnet has a net moment or is an antiferromagnet in 158 of 184, missed measured ordered moments by 0.3 μB on average, and gave an order to 10 of 11 that really have none. Its competing phases and elements may have used any of our builds. Put on one zero, their energies agreed within 0.13 meV per atom in nine of ten, but about one magnetic run in fifty ended in another state."}, "notes": ["The moments are spins alone, and a site's is that within a sphere whose radius is about 0.4 of its atom's shortest bond.", "In our tests on five chlorides and bromides, the gap in r²SCAN with a U was up to 1.5 eV too narrow."], "caution": "Some of these results are doubtful; see the notes after them.", "values": {"magnetic_order": "ferromagnetic", "kind_of_order_is_decided_in_this_method": false, "net_moment_μB_per_formula_unit": 4.0, "magnetisation_T": 0.13, "site_moments_μB": {"V": 1.7}, "list_of_orders": [{"order": "spins opposed in none of the V–V pairs at 3.25 Å and 1/3 at 6.71 Å", "energy_meV_per_magnetic_atom": -0.3}, {"order": "spins opposed in none of the V–V pairs at 3.25 Å and 2/3 at 6.71 Å", "energy_meV_per_magnetic_atom": -0.2}, {"order": "parallel spins", "energy_meV_per_magnetic_atom": 0}, {"order": "spins opposed in all of the V–V pairs at 3.25 Å and 1/3 at 6.71 Å", "energy_meV_per_magnetic_atom": 0.3}]}, "structure": {"cell": {"a": 6.85, "c": 17.344}, "sites": [["K", "2b", 0, 0, 0.25], ["K", "4f", "1/3", "2/3", 0.0698], ["V", "4f", "1/3", "2/3", 0.6564], ["Cl", "6h", 0.5074, 0.0148, 0.25], ["Cl", "12k", 0.1685, 0.337, 0.5873]], "relaxed_in": "r²SCAN+U+rVV10 (U = 1 eV on V)", "starting_structure": "a guess, made by putting other elements into another crystal's structure, and relaxing or resizing it with learned potentials"}, "ground_state": {"method": "r²SCAN+U+rVV10", "program": "dft", "energy_above_hull_meV_per_atom": 3}, "notes_on_the_results": {"notes": ["By their coarse meshes of k-points, the list's energies can be several meV off.", "The lowest orders that were compared lie within 1 meV per magnetic atom of each other, so in this method the crystal would order only below about 10 K, if at all, unless other pairs of spins couple more strongly.", "The magnetic order is undecided, since the lowest states are too close to rank with confidence. One of them has opposed spins and no net moment, and the values are for another.", "No state is clearly lower than this one, of those found from 11 collinear starts. The list's distances and energies, per V, are from rougher runs with fewer k-points, on the structure relaxed from parallel spins. With the full k-points, and relaxed only where that promised a gain, the best other state lies 0.3 meV per V lower. That is so slight that parallel spins are shown by convention. The gap depends on the order: in r²SCAN+U+rVV10 and on the same k-points, another state, with opposed spins and no net moment, has a gap that is 0.22 eV wider. In the rougher runs, an opposed order at +0.3 meV per V has a gap in r²SCAN+U+rVV10 that is 0.43 eV wider than parallel spins'. The list leaves out further states, from +0.4 up.", "The electrons with a U may settle in several states, and this is the lowest that a search found in this cell."]}}